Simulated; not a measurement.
{"step": "Si–H → H in one of that atom's back bonds, in a cell of charge −1", "site": "a dangling bond on Si, backed by three Si", "place": "0.8 Å into the Si₀.₇₅Ge₀.₂₅ from interface 2, strained Si₀.₇₅Ge₀.₂₅(001) under SiO₂", "stack": "SiO₂ on strained Si₀.₇₅Ge₀.₂₅(001)", "series": ["H that leaves one passivated site, to end in a back bond (at H110, a dangling bond on Si, backed by three Si) in a stack of SiO₂ on strained Si₀.₇₅Ge₀.₂₅(001), by the charge", "the step X–H → H in one of that atom's back bonds, in a cell of charge −1 (X is the site's own atom), at the dangling bonds in a stack of SiO₂ on strained Si₀.₇₅Ge₀.₂₅(001)"], "model": "The clean cell has 208 atoms and is 10.9 × 10.9 Å in the plane. It repeats 18 Å of Si₀.₇₅Ge₀.₂₅ and 12 Å of amorphous SiO₂, with no vacuum. In the plane the Si₀.₇₅Ge₀.₂₅ has r²SCAN's lattice constant of Si (a = 5.444 Å). The alloy is ordered, but its atoms that bond to the film's anions are all Si, and so are those that bear H. Its band edges are those of a 16-atom cell of another order, which in r²SCAN lay within 0.06 eV (about 10% of the gap) of the mean of six random 64-atom ones. The film is one small, fully bonded network of about 2.2 g/cm³, which stands in for the glass. The channel's atoms with one, two and three bonds to O number 2, 5 and 2 at interface 1, and 2, 5 and 0 at interface 2. The cell has the bonds of a model of SiO₂ on Si(001). That is one of 48 networks that were annealed by switching bonds under a model of springs, with six H atoms on chosen sorts of site. The learned potential PET-MAD relaxed the lowest, and r²SCAN chose among eight for a low energy, a clean gap, a small field in the channel and a usual density. The cell was aged until 47 anneals and pushes with PET-MAD proposed nothing that r²SCAN put 0.01 eV lower. r²SCAN then relaxed its atoms and its period. A real interface has many local structures, and this is only one. The disorder of so small a cell leaves a built-in field of about 0.5 V/nm in the film, in HSE06, which shifts its levels with depth. The alloy's order has two planes of pure Si and two of half Ge in turn, which a trend with depth will follow. The three planes beside interface 2 have no Ge.", "method": "Plane-wave PAW DFT in our DFT code, with waves that fade out about a cutoff of 510 eV and end at 561, the one k-point (¼, ¼, ¼) and 0.01 eV of Gaussian smearing. A model of springs sketched routes for this step, with its possible partners and the sides from which they meet. PET-MAD and another learned potential followed those, and proposed 4 routes. The meta-GGA r²SCAN took a single point at each one's top, and relaxed the ends of each, with all atoms free in a fixed lattice. It ran a climbing-image nudged elastic band of five inner images on 1 of them. The values in the screened hybrid HSE06 and the double range-separated hybrid HISS are single points on r²SCAN's structures. A charge's periodic images are removed by this study's own solution of Komsa and Pasquarello's model for layered dielectrics. A band edge is the bulk's in the same functional, lined up by the potential in its layer. Every functional's start, top and end were solved with a search for lower electronic states. This is one step at one site of one model, and another mechanism can be lower. The energies have no vibrations, tunnelling or temperature.", "known_errors": "Against 10 measured activation energies of H₂'s reaction with dangling bonds and of the H's loss, with zero-point terms, HSE06 was 0.35 eV off on average (16% of their size). That missed our marks, but beat predicting no change between like cases. The others' mean misses were: HISS 0.36 eV (17%), r²SCAN 0.39 eV (18%). At the Si and Ge of a channel, its barriers counted from H₂ in the gas were on average 0.33 eV too low (21%), and its energies to free an H atom 0.48 eV too high (18%). Some of the measured barriers count from H₂ dissolved in the oxide, which could move that first error by 0.1 eV (6%) either way. Those are all in Si, SiGe, SiC or SiO₂, and no other material's, passivant's or step's energy was checked. In 162 cases drawn at random, a wider search from another seed found a top over 0.1 eV lower in r²SCAN for 11, by up to 1.05 eV (65% of its barrier). In 124 cases, VASP's r²SCAN barrier on the same structures differed by 0.01 eV on average (0.9%).", "notes": ["The hybrids' values are single points on r²SCAN's path.", "In HSE06, HISS and r²SCAN throughout the step a carrier stays in the stack's own bands, or on atoms further from the site, so the reacting atoms have another charge than the cell's, and the energies have no correction."], "conventions": "The reaction energy is the end's less the start's. Each is this route's own local minimum, with the reactants or the products side by side, and their lowest form can lie well under it. Atoms keep their numbers in the clean stack, but for added ones and the site's own H, which follow those, and z runs across the layers. Each near atom is given in one periodic image, so a bond may cross the cell's edge. An IAO charge is an atom's charge in our DFT code's intrinsic atomic orbitals. This thin cell's gap is wider than the bulk's, so it can hold a carrier on atoms that it would leave in a thick layer.", "bonds_in_r²SCAN": {"broken": ["Si7–Si8"], "formed": ["Si8–H209"]}, "barrier_eV": {"HSE06": 1.76, "HISS": 1.9, "r²SCAN": 1.7}, "reverse_barrier_eV": {"HSE06": 0.3, "HISS": 0.37, "r²SCAN": 0.27}, "reaction_energy_eV": {"HSE06": 1.46, "HISS": 1.53, "r²SCAN": 1.43}, "agreement_of_the_functionals": {"spread_of_the_barrier": "0.20 eV, or 11% of HSE06's barrier", "all_give_the_reaction_energy_one_sign": true}, "paths": {"r²SCAN": {"distance_along_it_angstrom": [0.0, 0.46, 0.91, 1.39, 1.93, 2.44, 2.96], "uncorrected_energy_eV": [0.0, 0.05, 0.35, 1.17, 1.7, 1.52, 1.43], "lengths_angstrom": {"Si7–Si8": [2.41, 2.4, 2.41, 2.65, 2.98, 3.21, 3.28], "Si8–H209": [3.12, 2.99, 2.6, 2.18, 1.83, 1.61, 1.57]}}}, "hydrogen's_vibrations_in_r²SCAN": {"moving_atoms_with_all_others_held": ["H209"], "harmonic_modes_per_cm": {"start": [574, 660, 2191], "top": ["405i", 573, 1907], "end": [533, 604, 1873]}, "zero_point_energy_to_add_eV": {"barrier": {"H": -0.059, "D": -0.041}, "reverse_barrier": {"H": -0.033, "D": -0.023}, "reaction_energy": {"H": -0.026, "D": -0.018}}}, "rates": {"about": "Estimates as (kT/h) exp(−barrier/kT), with any zero-point term above, and with no entropy or tunnelling. They are for atoms that already lie as at that end, so the supply of a reactant isn't in them. A barrier under 0.15 eV has none, nor has a path with no top between its ends, or an end that is held or that lies over a dip. The isotope ratio is from the harmonic partition functions of the modes above. An error of 0.1 eV is a factor of 18 at 125 °C, and of 6 at 400 °C.", "forward at 125 °C": {"log10_per_second": {"HSE06": -8.6, "HISS": -10.4, "r²SCAN": -7.9}, "spread_in_decades": 2.5, "rate_over_that_with_D_for_every_moving_H": 1.8}, "forward at 400 °C": {"log10_per_second": {"HSE06": 0.4, "HISS": -0.6, "r²SCAN": 0.9}, "spread_in_decades": 1.5, "rate_over_that_with_D_for_every_moving_H": 1.6}, "reverse at 125 °C": {"log10_per_second": {"HSE06": 9.5, "HISS": 8.7, "r²SCAN": 9.9}, "spread_in_decades": 1.2, "rate_over_that_with_D_for_every_moving_H": 1.5}, "reverse at 400 °C": {"log10_per_second": {"HSE06": 11.1, "HISS": 10.6, "r²SCAN": 11.4}, "spread_in_decades": 0.8, "rate_over_that_with_D_for_every_moving_H": 1.4}}, "electrons_in_HSE06": {"gap of Si₀.₇₅Ge₀.₂₅, eV": 0.91, "start": {"iao_charges": {"H209": -0.08, "Si7": 0.08, "Si8": 0.57}, "hirshfeld_spins": {"Si32": 0.02, "Si8": 0.02, "Si38": 0.02, "Ge39": 0.02}}, "top": {"iao_charges": {"H209": -0.05, "Si7": -0.04, "Si8": 0.64}, "hirshfeld_spins": {"Si32": 0.02, "Si28": 0.01, "Si38": 0.01, "Si48": 0.01}}, "end": {"iao_charges": {"H209": -0.15, "Si7": -0.02, "Si8": 0.77}, "hirshfeld_spins": {"Si32": 0.02, "Si38": 0.02, "Si36": 0.01, "Ge39": 0.01}}}, "ends_in_r²SCAN": {"start": [{"atom": "H209", "bonds_angstrom": {"Si7": 1.483}}, {"atom": "Si7", "bonds_angstrom": {"H209": 1.483, "Si15": 2.364, "Si16": 2.377, "Si8": 2.41}, "bond_angles_degrees": [104.0, 108.0, 108.1, 108.1, 112.4, 115.8]}, {"atom": "Si8", "bonds_angstrom": {"O185": 1.673, "Si14": 2.361, "Si11": 2.381, "Si7": 2.41}, "bond_angles_degrees": [105.4, 105.6, 105.7, 108.1, 112.3, 118.8]}], "end": [{"atom": "H209", "bonds_angstrom": {"Si8": 1.568, "Si7": 1.723}, "bond_angles_degrees": [172.5]}, {"atom": "Si7", "bonds_angstrom": {"H209": 1.723, "Si15": 2.396, "Si16": 2.412}, "bond_angles_degrees": [89.8, 90.8, 100.9]}, {"atom": "Si8", "bonds_angstrom": {"H209": 1.568, "O185": 1.648, "Si14": 2.33, "Si11": 2.348}, "bond_angles_degrees": [99.3, 99.8, 100.2, 112.4, 116.3, 122.9]}]}, "near_atoms_in_r²SCAN_angstrom": {"start": {"H209": [-0.97, -0.83, -0.59], "Si7": [-0.68, -0.6, 0.85], "Si8": [1.01, 1.13, 0.83], "O185": [1.24, 1.6, -0.75], "Si16": [0.18, -2.46, 2.05], "Si15": [-2.56, 0.23, 2.02], "O146": [1.51, -2.12, -2.26], "Si11": [2.84, 0.23, 2.05], "Si14": [0.15, 2.87, 2.17], "O186": [-1.07, -2.78, -2.12], "O170": [-1.75, 2.03, -2.52], "Si129": [2.35, 2.62, -1.37], "O160": [3.59, -1.4, -0.66], "Si24": [1.56, -1.17, 3.45], "O155": [-1.46, 3.68, -0.47], "Si23": [-1.29, 1.57, 3.48], "O175": [-2.91, -2.79, -0.24], "Si116": [0.29, -2.96, -2.95], "Si128": [-2.66, -2.7, -1.84], "O167": [-3.28, -1.32, -2.42], "O159": [-0.73, 0.21, -4.27], "Si4": [-4.21, 1.34, 0.71], "Si3": [4.41, -0.87, 0.68], "O154": [3.2, 3.09, -0.09], "Si5": [-0.89, 4.48, 0.85]}, "top, those over 0.1 Å from the start": {"H209": [0.0, 0.0, 0.0], "Si7": [-0.99, -0.94, 0.72], "Si8": [1.08, 1.2, 0.85], "O185": [1.33, 1.7, -0.71], "O154": [3.35, 3.18, -0.18]}, "end, those over 0.1 Å from the start": {"H209": [0.16, 0.23, 0.82], "Si7": [-1.04, -0.97, 0.51], "Si8": [1.24, 1.36, 0.9], "O185": [1.39, 1.72, -0.7], "Si16": [0.08, -2.46, 2.04], "Si129": [2.45, 2.72, -1.42], "O154": [3.39, 3.22, -0.22]}}, "other_routes_in_r²SCAN": ["Its end relaxed to the start's bonds, or most of the way.", "Its end relaxed to the start's bonds, or most of the way."], "run_times": ["r²SCAN relaxation in our DFT code (208 atoms): 37 s on 16 vCPUs (AMD EPYC).", "r²SCAN single point with a search for lower states in our DFT code, 4 runs (208 atoms): 97 to 213 s each on 16 vCPUs (AMD EPYC, AMD EPYC 9755).", "sketches of the reaction's routes from a model of springs: 3 s on 2 vCPUs (AMD EPYC).", "searches for saddles and their ends with a learned potential, and not DFT (208 atoms): 11 s on one shared H100.", "r²SCAN single point in our DFT code, 4 runs (208 atoms): 57 to 127 s each on 16 vCPUs (AMD EPYC, AMD EPYC 9755, Intel Xeon).", "r²SCAN relaxation of a reaction's end in our DFT code, 7 runs (208 atoms): 148 to 407 s each on 16 vCPUs (AMD EPYC, Intel Xeon).", "search of the reaction's routes with the learned potential PET-MAD (208 atoms): 491 s on 16 vCPUs (Intel Xeon).", "r²SCAN elastic band in our DFT code (208 atoms): 1,800 s on 16 vCPUs (Intel Xeon 6975P-C).", "HSE06 single point with a search for lower states in our DFT code, 4 runs (208 atoms): 424 to 653 s each on 32 vCPUs (AMD EPYC, Intel Xeon).", "HISS single point with a search for lower states in our DFT code, 4 runs (208 atoms): 487 to 621 s each on 32 vCPUs (AMD EPYC).", "r²SCAN displacements of hydrogen in our DFT code, 3 runs (208 atoms): 375 to 571 s each on 16 vCPUs (Intel Xeon)."]}